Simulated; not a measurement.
{"formula": "C13H8BrNOS", "space_group": "P2_1", "property": "effective masses", "method": {"name": "r²SCAN+rVV10 without spin–orbit coupling or phonons, as the bare bands' conductivity masses, averaged over each edge's carriers at 300 K", "program": "The DFT code and BoltzTraP2 26.3.1"}, "notes": ["A carrier's mass is the harmonic mean over directions.", "The distance to the next band is the least at one k-point, among the states within 0.1 eV of the edge.", "A density-of-states mass gives the effective density of states at 300 K, and can lie under the conductivity mass where a band isn't parabolic.", "Values are capped at 50 mₑ. A heavier mass is only rough, and the interpolation's noise can make it far too light.", "Coordinates of k are in the reciprocal axes of the conventional cell.", "The remaining notes are on the crystal's structure and ground state.", "In a crystal of molecules, the gap in r²SCAN+rVV10 was typically 35 to 45% narrower than by G₀W₀ in our tests."], "caution": "Some of these results are doubtful; see the notes after them.", "values": {"electron_mass_mₑ": 34, "electron_masses_by_direction_mₑ": {"at 3° from the normal to the bc plane": 20, "along b": 34, "at 3° from c": "over 50"}, "electron_density_of_states_mass_mₑ": 12, "effective_density_of_conduction_states_at_300_K_per_cm3": 1.1e+21, "conduction_bottom_at": "Γ", "distance_to_the_next_conduction_band_eV": 0.0, "hole_mass_mₑ": 9.4, "hole_masses_by_direction_mₑ": {"along b": 3.4, "along a": 43, "normal to the ab plane": "over 50"}, "hole_density_of_states_mass_mₑ": 10, "effective_density_of_valence_states_at_300_K_per_cm3": 8.3e+20, "valence_top_at": "zone-boundary point k = (0.5, 0.5, 0)", "distance_to_the_next_valence_band_eV": 0.0}, "structure": {"cell": {"a": 7.44, "b": 3.908, "c": 19.058, "beta": 94.67}, "sites": [["C", "2a", 0.021, 0.02, 0.0945], ["C", "2a", 0.0473, 0.3678, 0.3557], ["C", "2a", 0.0573, 0.2064, 0.421], ["C", "2a", 0.0781, 0.3665, 0.7713], ["C", "2a", 0.0996, 0.809, 0.2126], ["C", "2a", 0.1472, 0.887, 0.1447], ["C", "2a", 0.1541, 0.5751, 0.8875], ["C", "2a", 0.2056, 0.5, 0.8209], ["C", "2a", 0.2049, 0.4945, 0.3303], ["C", "2a", 0.2216, 0.1629, 0.4606], ["C", "2a", 0.2379, 0.6905, 0.2662], ["C", "2a", 0.3684, 0.4323, 0.3695], ["C", "2a", 0.3814, 0.2648, 0.4335], ["H", "2a", 0.0653, 0.6068, 0.5596], ["H", "2a", 0.0589, 0.0801, 0.0423], ["H", "2a", 0.082, 0.8879, 0.674], ["H", "2a", 0.1179, 0.3249, 0.7187], ["H", "2a", 0.2254, 0.0461, 0.5122], ["H", "2a", 0.2841, 0.8411, 0.1315], ["H", "2a", 0.3422, 0.5455, 0.8075], ["H", "2a", 0.5113, 0.2136, 0.4613], ["O", "2a", 0.3326, 0.3104, 0.6394], ["N", "2a", 0.4063, 0.769, 0.2594], ["S", "2a", 0.4528, 0.064, 0.6803], ["Br", "2a", 0.3296, 0.759, 0.9548]], "relaxed_in": "r²SCAN+rVV10", "starting_structure": "a measured one from the Crystallography Open Database"}, "ground_state": {"method": "r²SCAN+rVV10", "program": "dft", "energy_above_hull_meV_per_atom": 317, "magnetic_order": "none"}, "notes_on_the_results": {"notes": ["Electrons, whose edge lies at Γ: 20.4 mₑ at 3° from the normal to the bc plane, 34.2 along b and 110 at 3° from c, with a harmonic mean of 34.3. Their density-of-states mass, with all bands and valleys, is 12.2 mₑ. At the edge's own wavevector, the next band lies 0.06 eV higher. Among the states within 0.1 eV of the edge, that vertical distance falls to zero.", "Holes, whose edge lies at the zone-boundary point k = (0.5, 0.5, 0): 3.37 mₑ along b, 42.8 along a and 3900 normal to the ab plane, with a harmonic mean of 9.37. Their density-of-states mass, with all bands and valleys, is 10.3 mₑ. Two bands meet at the edge, to within 5 meV.", "HSE06 puts the conduction bottom at zone-boundary point k = (0.5, 0.5, 0), so the electrons' masses may differ from these.", "A check of the slopes at some points suggests that the interpolation makes the electrons about 10% too heavy."], "on_the_method": {"known_error": "We have no test on crystals of molecules or on bands as narrow as its electrons' and holes', whose masses depend strongly on the functional, and whose real carriers often hop as small polarons."}}, "run_times": {"this_property": ["r²SCAN+rVV10 single point with band energies, 5 runs (50 atoms, 18 k-points): from 11 s (bands at 1 k-point) to 2.1 min (bands at 320 k-points) on 16 vCPUs (AMD EPYC), summing to 5.4 min.", "BoltzTraP2, band interpolation and Boltzmann transport (50 atoms, 4 bands, 118 irreducible k-points): 2 s on 4 vCPUs (AMD EPYC).", "Together these used 87 vCPU-minutes."]}}